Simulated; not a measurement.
{"formula": "MgPtIn4", "space_group": "Cmcm", "property": "plasma frequency and Fermi velocity", "method": {"name": "r²SCAN", "program": "The DFT code and BoltzTraP2 26.3.1", "known_error": "In our tests on 28 metals, its plasma frequencies missed the measured ones by 13% in the median and were mostly too high, most of all in the magnets Fe and FeSn, at 1.7 and 2.6 times the measured."}, "notes": ["BoltzTraP2 interpolated the bands from 918 irreducible k-points. The sums over the Fermi surface are at 300 K, without spin–orbit coupling. The plasma frequency is Drude's, unscreened. All electrons are taken to have one mean free path λ, which isn't calculated. Correlations that make electrons heavier are left out."], "caution": "The crystal's structure or ground state is in some doubt; see the notes after the results.", "values": {"plasma_frequency_eV": 4.83, "rms_fermi_velocity_1e5_m_per_s": 8.58, "resistivity_times_mean_free_path_1e-16_ohm_m2": 19.2, "lowest_plasma_frequency_eV": 3.93, "highest_plasma_frequency_eV": 5.75, "resistivity_times_mean_free_path_along_best_axis_1e-16_ohm_m2": 14.5, "resistivity_times_mean_free_path_along_worst_axis_1e-16_ohm_m2": 26.6}, "structure": {"cell": {"a": 4.139, "b": 15.484, "c": 8.514}, "sites": [["Mg", "4c", 0, 0.3608, 0.25], ["Pt", "4c", 0, 0.7417, 0.25], ["In", "4a", 0, 0, 0], ["In", "4c", 0, 0.5603, 0.25], ["In", "8f", 0, 0.1839, 0.0503]], "relaxed_in": "r²SCAN", "starting_structure": "a guess, made by putting other elements into another crystal's structure, and relaxing or resizing it with learned potentials"}, "ground_state": {"method": "r²SCAN", "program": "dft", "energy_above_hull_meV_per_atom": 38, "magnetic_order": "none"}, "notes_on_the_results": {"notes": ["The plasma frequency is 5.75 eV along a, 4.63 along c and 3.93 along b, with a root mean square of 4.83. On their own k-mesh, these sums have 0.28 states per eV and atom at the Fermi level.", "The resistivity times λ is 14.5 × 10⁻¹⁶ Ω m² along a, 20.2 along c and 26.6 along b, with a harmonic mean of 19.2.", "The remaining notes are on the crystal's structure and ground state.", "Another structure of this formula, one from Alexandria in space group I4/mcm, lies 28 meV per atom below the crystal."]}, "run_times": {"this_property": ["r²SCAN single point with band energies, 7 runs (12 atoms, 192 k-points): from 13 s (bands at 64 k-points) to 30 s (bands at 382 k-points) on 16 vCPUs, summing to 2.6 min.", "BoltzTraP2, band interpolation and Boltzmann transport, 4 runs (12 atoms, 8 bands): from 7 s (168 irreducible k-points) to 14 s (918 irreducible k-points) on 4 vCPUs (AMD EPYC), summing to 39 s.", "Together these used 44 vCPU-minutes."]}}